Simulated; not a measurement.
{"formula": "Rb2PbMgCl6", "space_group": "Fm-3m", "property": "refractive index and optical absorption", "method": {"name": "r²SCAN with spin–orbit coupling, by independent particles, with the shift that would give HSE06's gap without the coupling, and without excitons, local fields or phonons", "program": "dft", "known_error": "In our tests it missed 15 measured gaps of compounds of Tl, Pb or Bi by 0.4 eV on average, mostly too low, and eight refractive indices were 4% too high."}, "notes": ["Each transition is smeared by 0.1 eV, which limits how well an onset is placed.", "In our tests on five halides of Tl or Pb, HSE06's gap with the coupling was 0.4 to 1.0 eV narrower than the measured one.", "The remaining notes are on the crystal's structure and ground state.", "Without spin–orbit coupling, the gap in r²SCAN+rVV10 of a halide of Tl or Pb is typically about 10% too narrow.", "With spin–orbit coupling a gap in r²SCAN+rVV10 is usually too narrow, so it needn't be nearer the real one than the gap without."], "values": {"refractive_index_at_long_wavelengths": 1.77, "electronic_permittivity": 3.15, "refractive_index_at_589_nm": 1.82, "abbe_number": 25, "onset_of_direct_absorption_at_1_per_μm_eV": 4.62, "onset_above_band_gap_eV": 0.43, "onset_of_direct_absorption_at_10_per_μm_eV": 4.62, "direct_absorption_at_589_nm_per_μm": 0, "efficiency_of_an_ideal_solar_cell_0.5_μm_thick_by_direct_absorption_percent": 0.0}, "structure": {"cell": {"a": 10.564}, "sites": [["Rb", "8c", 0.25, 0.25, 0.25], ["Pb", "4a", 0, 0, 0], ["Mg", "4b", 0.5, 0.5, 0.5], ["Cl", "24e", 0.2658, 0, 0]], "relaxed_in": "r²SCAN+rVV10", "starting_structure": "a calculated one from the Alexandria database"}, "ground_state": {"method": "r²SCAN+rVV10", "program": "dft", "energy_above_hull_meV_per_atom": 47, "magnetic_order": "none"}, "notes_on_the_results": {"notes": ["Every transition is moved up by 0.46 eV, which without the coupling would make the least direct gap 5.13 eV, as in HSE06. The coupling narrows r²SCAN's least direct gap by 0.51 eV, to 4.16 eV, which the shift makes 4.62 eV. It narrows r²SCAN's band gap by 0.60 eV, and the same change turns the 4.79 eV in HSE06 into 4.18 eV.", "Up to 12 eV, the mean ε₂, smoothed by 0.1 eV, has peaks of 3.3 at 4.7 eV, 3.5 at 6.2 eV, 3.0 at 6.7 eV and 4.6 at 9.9 eV.", "Without the coupling, by the same functional and shift, absorption would reach 1 per μm at 5.13 eV, which is 0.34 eV above its band gap of 4.79 eV; the index at 589 nm would be 1.79; the Abbe number would be 29.4; a film's efficiency would be 0.0%."]}, "run_times": {"this_property": ["r²SCAN single point, 2 runs (10 atoms): 6 s (3×3×3 k-mesh) and 8 s (5×5×5 k-mesh) on 4 vCPUs (Intel Xeon).", "r²SCAN single point with band energies, 2 runs (10 atoms, 3×3×3 k-mesh): 8 s (bands at 13 k-points) and 10 s (bands at 22 k-points) on 4 vCPUs (Intel Xeon).", "HSE06 single point with band energies (10 atoms, 16 k-points, bands at 2 k-points): 9 s on 16 vCPUs (Intel Xeon).", "r²SCAN+SOC single point with band energies (10 atoms, 3×3×3 k-mesh, with a search for the band edges over many further k-points): 6 s on 16 vCPUs (Intel Xeon).", "r²SCAN+SOC single point with independent-particle optics (10 atoms, 4×4×4 k-mesh, 24×24×24 k-mesh for the optics, 190 bands): 7.6 min on 16 vCPUs (Intel Xeon).", "r²SCAN single point with independent-particle optics (10 atoms, 4×4×4 k-mesh, 24×24×24 k-mesh for the optics, 95 bands): 41 s on 16 vCPUs (Intel Xeon).", "r²SCAN single point with independent-particle optics (10 atoms, 4×4×4 k-mesh, 95 bands, k·p interpolation between the k-points): 33 s on 4 vCPUs (Intel Xeon).", "Together these used 2.4 vCPU-hours."]}}